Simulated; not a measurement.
{"formula": "AcZnSnH", "space_group": "P3m1", "property": "Mössbauer parameters", "of": {"nucleus": "119Sn"}, "method": {"name": "r²SCAN", "program": "dft", "known_error": "In our tests its isomer shifts missed 27 measured ones by 0.12 mm/s on average, and its splittings were typically a quarter off, and too large for tin(II)."}, "notes": ["The parameters are for atoms at rest. Velocities are for the γ ray of 23.87 keV. The splitting has the sign of eQVzz, for the excited level's tabulated quadrupole moment Q of −132 mb (Stone, IAEA, INDC(NDS)-0833, 2021).", "The isomer shift is against CaSnO₃ or SnO₂, from the density at the nucleus by a straight line that is fitted to the measured shifts of 27 sites. How well it ranks similar crystals hasn't been tested.", "Spin–orbit coupling is left out, which can move the gradients at and beside Sn. In our tests it moved some heavy elements' by next to nothing, and Bi's in Bi₂Se₃ by over half.", "The remaining notes are on the crystal's structure and ground state.", "With spin–orbit coupling a gap in r²SCAN is usually too narrow, so it needn't be nearer the real one than the gap without."], "structure": {"cell": {"a": 4.542, "c": 4.818}, "sites": [["Ac", "1a", 0, 0, 0], ["Zn", "1b", "1/3", "2/3", 0.4408], ["Sn", "1c", "2/3", "1/3", 0.5287], ["H", "1b", "1/3", "2/3", 0.0687]], "relaxed_in": "r²SCAN", "starting_structure": "a calculated one from the Alexandria database"}, "values": {"sites": {"Sn": {"isomer_shift_mm_per_s": 1.69, "quadrupole_splitting_mm_per_s": 0.57, "Vzz_1e21_V_per_m2": -6.86, "asymmetry": 0, "Vzz_axis": "along c"}}}, "ground_state": {"method": "r²SCAN", "program": "dft", "energy_above_hull_meV_per_atom": 0, "magnetic_order": "none"}, "notes_on_the_results": {"notes": ["By Löwdin's projections, Sn's valence shell holds 1.37 s and 3.45 p electrons, of which the p orbital along the axis of Vzz holds 1.15 electrons, and the two across it 1.15 each on average. These counts move charge from anions to cations, so they compare only between sites with like neighbours, and to about 0.03 electron. In our tests an imbalance of under 0.2 electron followed the gradient poorly. In a few test crystals an s electron was worth about +3.6 mm/s of shift, and a p electron −0.4.", "The remaining notes are on the crystal's structure and ground state.", "At its size, the gap in r²SCAN is typically 20 to 40% too narrow, by our tests, and can be under half the real one."]}, "run_times": {"this_property": ["r²SCAN single point with electric field gradients (4 atoms, 486 k-points): 16 s on 4 vCPUs (Intel Xeon).", "r²SCAN single point (4 atoms, 486 k-points): 16 s on 4 vCPUs (Intel Xeon).", "Together these used 2.1 vCPU-minutes."]}}